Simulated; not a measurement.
{"formula": "ZnGa2S4", "space_group": "I-4", "property": "lattice thermal conductivity", "of": {"temperature_K": 600}, "method": {"name": "the phonons' Boltzmann equation with three-phonon, four-phonon and isotope scattering, and wave-like tunnelling between branches, on forces from r²SCAN", "program": "The DFT code, phono3py 4.13 and FourPhonon 1.3, with our own scripts for the force constants", "known_error": "In our test of r²SCAN near 300 K on 44 crystals that are bonded in three dimensions, it lay typically 13% above single crystals' measured values and 50% above polycrystals', and one in ten was off by a factor of 2."}, "notes": ["The crystal is taken as perfectly ordered, and any mixing of its elements on one kind of site, as in a solid solution, would usually lower the conductivity, and greatly if their masses differ widely.", "The conductivity is a mean over directions, for the perfect lattice as it is at 0 K, whether or not that survives to this temperature.", "The force constants were fitted to the forces in 206 randomly displaced supercells, with Born charges found by perturbation theory with r²SCAN.", "The strongest bonds set the cubic forces' share, which says little of a loosely held atom.", "The carriers' medians are weighted by the heat that each mode carries, and that of the free path needn't be the product of the other two. These medians follow whichever modes still carry the heat, so more scattering can raise them.", "Branches are counted from the lowest at each wavevector.", "The phonons' mesh has 1,694 wavevectors, and a listed mode's share of the heat is that of all its equivalent wavevectors together. The modes nearest Γ also stand for the longer waves that the mesh misses, so their shares, and those of the lowest frequencies, depend on the mesh.", "Tunnelling between branches is in the conductivity, and is left out of the shares of the heat and of the medians.", "The grains' walls are taken to scatter every phonon. The values by axis within one grain have the bulk crystal's tunnelling.", "An element's sites are numbered in the order in which the structure lists them.", "Wavevectors q are in the reciprocal axes of the conventional cell.", "The remaining notes are on the crystal's structure and ground state.", "The gap in r²SCAN is typically 20 to 30% too narrow, by our tests."], "values": {"conductivity_W_per_m_K": 6.9, "conductivity_by_axis_W_per_m_K": {"a": 6.2, "b": 6.2, "c": 8.2}, "isotopically_pure_conductivity_W_per_m_K": 7.0, "conductivity_in_100_nm_grains_W_per_m_K": 3.8, "conductivity_by_axis_within_one_100_nm_grain_W_per_m_K": {"a": 3.4, "b": 3.4, "c": 4.5}, "frequency_below_which_heat_is_carried_in_100_nm_grains_cm-1": {"50%": 61, "90%": 99}, "percent_of_heat_by_the_lowest_three_branches_in_100_nm_grains": 89, "lattice_thermal_diffusivity_mm2_per_s": 3.6, "isochoric_heat_capacity_MJ_per_m3_K": 1.92, "heat_carriers": {"median_free_path_nm": 80, "median_speed_km_per_s": 2.9, "median_lifetime_ps": 25, "percent_of_heat_capacity_that_carries_half_the_heat": 0.88}, "frequency_below_which_heat_is_carried_cm-1": {"50%": 50, "90%": 84}, "percent_of_heat_by_frequency_cm-1": {"0 to 20": 9, "20 to 40": 28, "40 to 60": 28, "60 to 80": 23, "80 to 100": 6, "100 to 120": 3, "over 120": 2}, "percent_of_heat_by_branch": {"1": 35, "2": 28, "3": 31, "4": 2, "5": 1, "6": 1, "7 to 21": 2}, "modes_that_carry_the_most_heat": [{"branch": 3, "at": "q = (1/11, 0, 0)", "equivalent_wavevectors": 4, "frequency_cm-1": 25, "speed_km_per_s": 4.3, "lifetime_ps": 100, "percent_of_heat": 3.8}, {"branch": 3, "at": "q = (1/11, 0, 1/7)", "equivalent_wavevectors": 8, "frequency_cm-1": 37, "speed_km_per_s": 4.9, "lifetime_ps": 49, "percent_of_heat": 3.8}, {"branch": 1, "at": "q = (1/11, 0, 1/7)", "equivalent_wavevectors": 8, "frequency_cm-1": 17, "speed_km_per_s": 2.3, "lifetime_ps": 140, "percent_of_heat": 2.5}, {"branch": 3, "at": "q = (0, 0, 1/7)", "equivalent_wavevectors": 2, "frequency_cm-1": 21, "speed_km_per_s": 4.6, "lifetime_ps": 140, "percent_of_heat": 2.2}, {"branch": 2, "at": "q = (1/11, 0, 0)", "equivalent_wavevectors": 4, "frequency_cm-1": 19, "speed_km_per_s": 3.3, "lifetime_ps": 95, "percent_of_heat": 2.0}, {"branch": 3, "at": "q = (1/11, 1/11, 1/7)", "equivalent_wavevectors": 8, "frequency_cm-1": 50, "speed_km_per_s": 5.0, "lifetime_ps": 27, "percent_of_heat": 1.9}, {"branch": 3, "at": "q = (1/11, 0, 2/7)", "equivalent_wavevectors": 8, "frequency_cm-1": 54, "speed_km_per_s": 4.7, "lifetime_ps": 35, "percent_of_heat": 1.9}, {"branch": 1, "at": "q = (1/11, 0, 0)", "equivalent_wavevectors": 4, "frequency_cm-1": 18, "speed_km_per_s": 3.2, "lifetime_ps": 76, "percent_of_heat": 1.5}], "heat_capacity_weighted_anharmonic_linewidth_percent_of_frequency": 2.0, "cubic_forces_at_classical_thermal_displacements_percent_of_harmonic": 24, "four_phonon_percent_of_heat_carrying_phonons_scattering": 14, "tunnelling_percent_of_conductivity": 2}, "structure": {"cell": {"a": 5.311, "c": 10.399}, "sites": [["Zn", "2a", 0, 0, 0], ["Ga", "2b", 0, 0, 0.5], ["Ga", "2c", 0, 0.5, 0.25], ["S", "8g", 0.241, 0.2503, 0.6301]], "relaxed_in": "r²SCAN", "starting_structure": "a calculated one from the Materials Project"}, "ground_state": {"method": "r²SCAN", "program": "dft", "energy_above_hull_meV_per_atom": 0, "magnetic_order": "none"}, "notes_on_the_results": {"notes": ["The conductivity would be 17% higher without four-phonon scattering, and unchanged in the relaxation-time approximation.", "Our own correction for the longest sound waves, which phono3py's mesh samples poorly, gives 11% of the conductivity.", "Tunnelling isn't calculated again for the mean values without four-phonon scattering, with one isotope of each element and in grains, but is held at 0.12 W/(m K).", "By the fitted force constants, the lowest optical mode at Γ is 110 cm⁻¹, moving the atoms mostly perpendicular to c, with 39% of its kinetic energy on Zn, 31% on S and 30% on Ga (26% on Ga2); and the lowest mode of the waves that double the cell, at q = (1/2, 0, 1/2), is 63 cm⁻¹, with 46% of its kinetic energy on Ga (28% on Ga2 and 18% on Ga1), 31% on S and 23% on Zn.", "A separate calculation of its harmonic spectrum, by frozen waves, found no imaginary mode at its own wavevectors."]}, "run_times": {"this_property": ["Drawing of randomly displaced supercells: 1 s on 4 vCPUs (AMD EPYC).", "r²SCAN single point, 52 runs: from 7 s (35 atoms, 12 k-points) to 15 s (35 atoms, 24 k-points) on 16 vCPUs (AMD EPYC), summing to 8.4 min.", "r²SCAN single point, 158 runs: from 8 s (21 atoms, 12 k-points) to 46 s (35 atoms, 9 k-points) on 4 vCPUs (AMD EPYC), summing to 44 min.", "r²SCAN DFPT permittivity and Born charges with their ground state (7 atoms, 5×5×5 k-mesh, further k-points of its own for the field's response): 11 s on 16 vCPUs (AMD EPYC).", "phono3py and FourPhonon, phonon Boltzmann transport with three-phonon scattering and randomly sampled four-phonon processes, after a fit of force constants to given forces (7 atoms, 1,694 three-phonon q-points): 6.0 min on 16 vCPUs (AMD EPYC).", "Together these used 6.8 vCPU-hours."]}}